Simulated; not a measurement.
{"formula": "Ag3AsO4", "space_group": "R3c", "property": "orbital make-up of the electronic states", "method": {"name": "r²SCAN, with Löwdin's projections of the states", "program": "our DFT code", "known_error": "In our tests on 61 crystals, our DFT code and VASP agreed within 0.05 eV on a centre and 1 point on a share nine times in ten, but another choice of orbitals often changes a share by 10 to 60% of itself, and typically moves a centre by 0.1 eV, or by 0.3 for an early metal's d and 0.7 for a metal's p."}, "notes": ["Our DFT code projects the states on free atoms' orbitals, made orthogonal by Löwdin's method, and our own script averages over energy, so counts and shares are approximate.", "A shell's centre is the mean energy of the middle 80% of its filled states, over all its element's atoms, and its marks are the means around their 10% and 90% points. Its count includes its share of the bonds, so a formally empty shell has one too.", "What a shell has below the lowest energy that is counted, as in the 2s bands of N, O and F, is left out, so its count can be short.", "Energies are from the valence-band top, and states are counted down to −12 eV, or −17 for As 4s. A shell may have gaps between its marks, so its centre is a mean and needn't be a level. Weight in a distant band can pull a mark far out, and the centre too.", "The shares of the highest filled and the lowest empty state are means over any states that are degenerate with them. Those within 0.3 eV can differ, since a flatter band nearby can outweigh that state.", "The remaining notes are on the crystal's structure and ground state.", "r²SCAN puts Cu's and Ag's filled d levels too high, so such a compound's gap is typically 0.8 to 1.5 eV too narrow, and can close."], "caution": "Some of these results are doubtful; see the notes after them.", "values": {"filled_shells": {"Ag 4d": {"electrons_per_atom": 9.9, "centre_eV": -2.21, "lower_mark_eV": -3.9, "upper_mark_eV": -0.9}, "As 4s": {"electrons_per_atom": 0.5, "centre_eV": -9.59, "lower_mark_eV": -9.7, "upper_mark_eV": -8.1}, "As 4p": {"electrons_per_atom": 1.2, "centre_eV": -6.03, "lower_mark_eV": -6.6, "upper_mark_eV": -2.6}, "O 2p": {"electrons_per_atom": 5.0, "centre_eV": -4.0, "lower_mark_eV": -6.9, "upper_mark_eV": -1.0}}, "shares_within_0.3_eV_of_the_valence_band_top_percent": {"Ag 4d": 54, "O 2p": 42, "the rest": 3}, "shares_within_0.3_eV_of_the_conduction_band_bottom_percent": {"Ag 4d": 18, "O 2p": 13, "As 4s": 4, "the rest": 65}, "shares_of_the_highest_filled_state_percent": {"Ag 4d": 49, "O 2p": 48, "the rest": 3}, "shares_of_the_lowest_empty_state_percent": {"Ag 4d": 23, "O 2p": 13, "As 4s": 4, "the rest": 60}}, "structure": {"cell": {"a": 8.695, "c": 10.609}, "sites": [["Ag", "18b", 0.0305, 0.2667, 0], ["As", "6a", 0, 0, 0.237], ["O", "6a", 0, 0, 0.396], ["O", "18b", 0.2123, 0.0951, 0.1814]], "relaxed_in": "r²SCAN", "starting_structure": "a calculated one from the Alexandria database"}, "ground_state": {"method": "r²SCAN", "program": "our DFT code", "energy_above_hull_meV_per_atom": 7, "magnetic_order": "none"}, "notes_on_the_results": {"notes": ["The rest of the states lies in shells that aren't named, such as most elements' outer s, or in no orbital, as between the atoms. At the conduction-band bottom it is so large that the named shells are a poor description. Most metals' empty p shells aren't projected on, so their neighbours' counts and shares take in part of that weight.", "The remaining notes are on the crystal's structure and ground state.", "The crystal lies 7 meV per atom above another structure of this formula, one built by analogy with a form of Ag₃VO₄, in space group C2/c."]}, "run_times": {"this_property": ["Our DFT code, r²SCAN single point with density of states (16 atoms, 5×5×5 k-mesh, 9×9×9 k-mesh for the density of states): 22 s on 16 vCPUs (AMD EPYC)."]}}